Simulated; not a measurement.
{"formula": "VPO4", "space_group": "Cmcm", "property": "lattice thermal conductivity", "of": {"temperature_K": 300}, "method": {"name": "the phonons' Boltzmann equation with three-phonon, four-phonon and isotope scattering but none by spins, and wave-like tunnelling between branches, on forces from r²SCAN+U", "program": "The DFT code, phono3py 4.13 and FourPhonon 1.3, with our own scripts for the force constants", "known_error": "In our test of r²SCAN near 300 K on 44 crystals that are bonded in three dimensions, it lay typically 13% above single crystals' measured values and 50% above polycrystals', and one in ten was off by a factor of 2. None of those was a metal or a magnet, or held hydrogen."}, "notes": ["The crystal is taken as perfectly ordered, and any mixing of its elements on one kind of site, as in a solid solution, would usually lower the conductivity, and greatly if their masses differ widely.", "The conductivity is a mean over directions, for the perfect lattice as it is at 0 K, whether or not that survives to this temperature.", "The force constants were fitted to the forces in 58 randomly displaced supercells, with Born charges found by perturbation theory with PBEsol+U, on the crystal as relaxed in that, with a U of 2.4 eV on V.", "The forces are those of the antiferromagnetic state that was calculated, at 0 K. Heat that the spins carry is left out, and so is their scattering of phonons. That scattering would lower the lattice's part, above all where the spins are disordered. In our test at 300 K, MnF₂, MnO and MnTe, and NiO and Fe₂O₃ with a U, came out at 0.7 to 1.4 times their measured conductivities, but Cr₂O₃ at 3.4 times.", "The strongest bonds set the cubic forces' share, which says little of a loosely held atom.", "The carriers' medians are weighted by the heat that each mode carries, and that of the free path needn't be the product of the other two. These medians follow whichever modes still carry the heat, so more scattering can raise them.", "Branches are counted from the lowest at each wavevector.", "The phonons' mesh has 630 wavevectors, and a listed mode's share of the heat is that of all its equivalent wavevectors together. The modes nearest Γ also stand for the longer waves that the mesh misses, so their shares, and those of the lowest frequencies, depend on the mesh.", "Tunnelling between branches is in the conductivity, and is left out of the shares of the heat and of the medians.", "The grains' walls are taken to scatter every phonon. The values by axis within one grain have the bulk crystal's tunnelling.", "An element's sites are numbered in the order in which the structure lists them.", "The heat capacity and the diffusivity too are the vibrations' alone.", "Wavevectors q are in the reciprocal axes of the conventional cell. After ≡ comes the shortest equivalent one.", "The remaining notes are on the crystal's structure and ground state.", "In our tests on oxides, the gap in r²SCAN with a U missed measured ones by 0.5 eV on average, and was about as often too wide as too narrow.", "r²SCAN+U can choose the wrong magnetic order, or give one to a crystal that really has none."], "values": {"conductivity_W_per_m_K": 21, "conductivity_by_axis_W_per_m_K": {"a": 26, "b": 20, "c": 18}, "isotopically_pure_conductivity_W_per_m_K": 21, "conductivity_in_100_nm_grains_W_per_m_K": 13, "conductivity_by_axis_within_one_100_nm_grain_W_per_m_K": {"a": 16, "b": 11, "c": 12}, "frequency_below_which_heat_is_carried_in_100_nm_grains_cm-1": {"50%": 139, "90%": 297}, "percent_of_heat_by_the_lowest_three_branches_in_100_nm_grains": 63, "lattice_thermal_diffusivity_mm2_per_s": 8.7, "isochoric_heat_capacity_MJ_per_m3_K": 2.45, "heat_carriers": {"median_free_path_nm": 46, "median_speed_km_per_s": 4.0, "median_lifetime_ps": 10, "percent_of_heat_capacity_that_carries_half_the_heat": 1.9}, "frequency_below_which_heat_is_carried_cm-1": {"50%": 108, "90%": 258}, "percent_of_heat_by_frequency_cm-1": {"0 to 50": 18, "50 to 100": 27, "100 to 150": 24, "150 to 200": 13, "200 to 250": 6, "250 to 300": 5, "300 to 350": 2, "over 350": 4}, "percent_of_heat_by_branch": {"1": 29, "2": 24, "3": 23, "4": 5, "5": 3, "6": 3, "7 to 36": 14}, "modes_that_carry_the_most_heat": [{"branch": 3, "at": "q = (0, 1/5, 0)", "equivalent_wavevectors": 2, "frequency_cm-1": 59, "speed_km_per_s": 6.8, "lifetime_ps": 52, "percent_of_heat": 2.5}, {"branch": 1, "at": "q = (1/9, 0, 1/7)", "equivalent_wavevectors": 4, "frequency_cm-1": 40, "speed_km_per_s": 3.9, "lifetime_ps": 100, "percent_of_heat": 2.4}, {"branch": 3, "at": "q = (1/9, 0, 0)", "equivalent_wavevectors": 2, "frequency_cm-1": 65, "speed_km_per_s": 9.1, "lifetime_ps": 34, "percent_of_heat": 2.1}, {"branch": 1, "at": "q = (1/9, 1/5, 0)", "equivalent_wavevectors": 4, "frequency_cm-1": 49, "speed_km_per_s": 4.4, "lifetime_ps": 70, "percent_of_heat": 2.1}, {"branch": 3, "at": "q = (1/9, 1/5, 0)", "equivalent_wavevectors": 4, "frequency_cm-1": 86, "speed_km_per_s": 7.9, "lifetime_ps": 21, "percent_of_heat": 2.0}, {"branch": 3, "at": "q = (0, 0, 1/7)", "equivalent_wavevectors": 2, "frequency_cm-1": 48, "speed_km_per_s": 6.2, "lifetime_ps": 58, "percent_of_heat": 1.9}, {"branch": 1, "at": "q = (0, 1/5, 1/7)", "equivalent_wavevectors": 4, "frequency_cm-1": 45, "speed_km_per_s": 4.2, "lifetime_ps": 65, "percent_of_heat": 1.8}, {"branch": 2, "at": "q = (1/9, 1/5, 1/7)", "equivalent_wavevectors": 8, "frequency_cm-1": 62, "speed_km_per_s": 4.5, "lifetime_ps": 31, "percent_of_heat": 1.7}], "heat_capacity_weighted_anharmonic_linewidth_percent_of_frequency": 0.87, "cubic_forces_at_classical_thermal_displacements_percent_of_harmonic": 13, "four_phonon_percent_of_heat_carrying_phonons_scattering": 3, "tunnelling_percent_of_conductivity": 1}, "structure": {"cell": {"a": 5.25, "b": 7.811, "c": 6.296}, "sites": [["V", "4a", 0, 0, 0], ["P", "4c", 0, 0.3504, 0.25], ["O", "8f", 0, 0.2438, 0.0483], ["O", "8g", 0.2431, 0.4659, 0.25]], "relaxed_in": "r²SCAN+U (U = 1 eV on V)", "starting_structure": "a measured one from the Crystallography Open Database"}, "ground_state": {"method": "r²SCAN+U", "program": "dft", "energy_above_hull_meV_per_atom": 0, "magnetic_order": "antiferromagnetic"}, "notes_on_the_results": {"notes": ["The conductivity would be 4% higher without four-phonon scattering, and unchanged in the relaxation-time approximation.", "Our own correction for the longest sound waves, which phono3py's mesh samples poorly, gives 12% of the conductivity.", "By the fitted force constants, the lowest optical mode at Γ is 196 cm⁻¹, moving the atoms mostly along c, with 67% of its kinetic energy on O (63% on O1) and 33% on P; and the lowest mode of the waves that double the cell, at the zone-boundary point q = (1, 0, 0) ≡ (0, 1, 0), is 107 cm⁻¹, moving the atoms mostly along a, with 53% of its kinetic energy on V, 31% on O (30% on O2) and 17% on P.", "A separate calculation of its harmonic spectrum, by frozen waves, found no imaginary mode at its own wavevectors."]}, "run_times": {"this_property": ["Drawing of randomly displaced supercells: 3 s on 4 vCPUs (Intel Xeon).", "r²SCAN+U single point, 62 runs (spin-polarised): from 32 s (72 atoms, 2×2×2 k-mesh) to 3.2 min (120 atoms, 12 k-points) on 16 vCPUs, summing to 95 min.", "PBEsol+U single point, 4 runs (24 atoms, spin-polarised): from 9 s (24 k-points, light settings) to 14 s (36 k-points) on 4 vCPUs (AMD EPYC), summing to 46 s.", "PBEsol+U single point (24 atoms, 144 k-points, spin-polarised): 11 s on 16 vCPUs (AMD EPYC).", "PBEsol+U search for the lowest filling of the orbitals, 2 runs (24 atoms, 12 k-points, spin-polarised, light settings): 6 to 40 s each on 4 vCPUs (AMD EPYC).", "PBEsol+U relaxation (24 atoms, 36 k-points, spin-polarised, 6 steps): 10 s on 16 vCPUs (AMD EPYC).", "PBEsol+U single point with band energies, 3 runs (24 atoms, 144 k-points, spin-polarised): from 10 s (bands at 7 k-points) to 17 s (bands at 73 k-points) on 16 vCPUs (AMD EPYC), summing to 39 s.", "PBEsol+U DFPT permittivity and Born charges with their ground state (24 atoms, 72 k-points, 288-point k-mesh for the field's response in a reduced basis, spin-polarised): 3.5 min on 16 vCPUs (AMD EPYC).", "phono3py and FourPhonon, phonon Boltzmann transport with three-phonon scattering and randomly sampled four-phonon processes, after a fit of force constants to given forces (12 atoms, 630 three-phonon q-points): 4.0 min on 16 vCPUs (AMD EPYC).", "Together these used 28 vCPU-hours."]}}